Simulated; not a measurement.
{"series": "On surfaces of GaF₃, Si(CH₃)₄ hands one CH₃ to a metal atom, and leaves with one of the surface's halogen atoms", "what_changes": "the face or the site", "about": "These values are gathered from the members' own records, and the series may have further members that aren't given here. A pair of members is compared in the methods that have both. The methods disagree on it if two put it in opposite orders, each by more than any stated margin, and it's otherwise too close to tell if one is within that margin. Signs are counted likewise. A percentage is null where the mean size is within the margin. Agreement between methods doesn't show that they're right.", "quantities": [{"quantity": "the adsorption energy, in eV", "methods_and_checks": ["A model of a step in thermal atomic layer etching. Materials and reagents are varied systematically, so this pair needn't be a known or workable etch. A star marks what is bound to the surface. Each gas is the one written molecule, though some would condense or form dimers, as those of Al and Ga do strongly. Plane-wave PAW DFT on slabs in the DFT code, with no zero-point terms. A learned potential proposed the structures, r²SCAN+rVV10 converged them, and any other method is a single point on those. This sort missed our check against the temperatures at which chlorosilanes begin to exchange Cl for F on fluoride powders, which tests only an order. Over 14 cases, the path's highest point over the free reagent in r²SCAN+rVV10 put 16 of 22 like pairs (73%) in the measured order, where the mark was 75% and chance gives 50%. No other reagent or sort of surface was tested. Si(CH₃)₄, which doesn't react, lay above SiCl₄ on 5 of the 5 fluorides that have both values, where the mark was 5 of 6. No single step's measured barrier was found. RPBE has no dispersion term, so can put a state that dispersion binds, as it does a large adsorbed molecule, far too high. The methods' agreement is therefore also counted without it. A search with twice the effort and another seed led DFT to a highest saddle or a product over 0.1 eV lower in 8 of 28 repeated cases (by up to 1.19 eV), and to another sort of outcome in 3. On bare oxides alone, it found a lower one in 4 of 7. "], "members": [{"member": "GaF₃(01-12) at its fivefold site", "note": "F* + Si(CH₃)₄ → CH₃* + SiF(CH₃)₃.", "r²SCAN+rVV10": -1.1, "HSE06-D3(BJ)": -0.98, "rev-vdW-DF2": -0.89, "RPBE": 0.08, "ωB97M-V": -0.99}, {"member": "GaF₃(01-12) with one added GaF₃ unit", "note": "F* + Si(CH₃)₄ → CH₃* + SiF(CH₃)₃. Its own record lists a doubt.", "r²SCAN+rVV10": -1.07, "HSE06-D3(BJ)": -0.94, "rev-vdW-DF2": -0.86, "RPBE": 0.15, "ωB97M-V": -0.96}, {"member": "amorphous GaF₃", "note": "F* + Si(CH₃)₄ → CH₃* + SiF(CH₃)₃. Its own record lists a doubt.", "r²SCAN+rVV10": -0.53, "HSE06-D3(BJ)": -0.58, "rev-vdW-DF2": -0.47, "RPBE": 0.26, "ωB97M-V": -0.54}], "agreement": {"margin": 0.03, "all methods but RPBE": {"on_each_member's_sign": {"agree": 3, "disagree": 0}, "on_each_pair's_order": {"agree": 2, "disagree": 0, "too_close_to_tell": 1}}, "all methods": {"on_each_member's_sign": {"agree": 0, "disagree": 3}, "on_each_pair's_order": {"agree": 2, "disagree": 0, "too_close_to_tell": 1}}, "HSE06-D3(BJ) against r²SCAN+rVV10": {"on_each_member's_sign": {"agree": 3, "disagree": 0}, "on_each_pair's_order": {"agree": 2, "disagree": 0, "too_close_to_tell": 1}, "mean_difference": 0.0667, "mean_absolute_difference_as_percent_of_the_mean_size": 11.1, "mean_absolute_difference_in_changes_between_members_as_percent_of_their_mean_size": 31.6}, "rev-vdW-DF2 against r²SCAN+rVV10": {"on_each_member's_sign": {"agree": 3, "disagree": 0}, "on_each_pair's_order": {"agree": 2, "disagree": 0, "too_close_to_tell": 1}, "mean_difference": 0.16, "mean_absolute_difference_as_percent_of_the_mean_size": 17.8, "mean_absolute_difference_in_changes_between_members_as_percent_of_their_mean_size": 26.3}, "ωB97M-V against r²SCAN+rVV10": {"on_each_member's_sign": {"agree": 3, "disagree": 0}, "on_each_pair's_order": {"agree": 2, "disagree": 0, "too_close_to_tell": 1}, "mean_difference": 0.07, "mean_absolute_difference_as_percent_of_the_mean_size": 8.5, "mean_absolute_difference_in_changes_between_members_as_percent_of_their_mean_size": 21.1}, "RPBE against r²SCAN+rVV10": {"on_each_member's_sign": {"agree": 0, "disagree": 3}, "on_each_pair's_order": {"agree": 2, "disagree": 0, "too_close_to_tell": 1}, "mean_difference": 1.06, "mean_absolute_difference_as_percent_of_the_mean_size": 118.1, "mean_absolute_difference_in_changes_between_members_as_percent_of_their_mean_size": 75.4}}}, {"quantity": "the reaction energy, in eV", "methods_and_checks": ["A model of a step in thermal atomic layer etching. Materials and reagents are varied systematically, so this pair needn't be a known or workable etch. A star marks what is bound to the surface. Each gas is the one written molecule, though some would condense or form dimers, as those of Al and Ga do strongly. Plane-wave PAW DFT on slabs in the DFT code, with no zero-point terms. A learned potential proposed the structures, r²SCAN+rVV10 converged them, and any other method is a single point on those. This sort missed our check against the temperatures at which chlorosilanes begin to exchange Cl for F on fluoride powders, which tests only an order. Over 14 cases, the path's highest point over the free reagent in r²SCAN+rVV10 put 16 of 22 like pairs (73%) in the measured order, where the mark was 75% and chance gives 50%. No other reagent or sort of surface was tested. Si(CH₃)₄, which doesn't react, lay above SiCl₄ on 5 of the 5 fluorides that have both values, where the mark was 5 of 6. No single step's measured barrier was found. RPBE has no dispersion term, so can put a state that dispersion binds, as it does a large adsorbed molecule, far too high. The methods' agreement is therefore also counted without it. A search with twice the effort and another seed led DFT to a highest saddle or a product over 0.1 eV lower in 8 of 28 repeated cases (by up to 1.19 eV), and to another sort of outcome in 3. On bare oxides alone, it found a lower one in 4 of 7. "], "members": [{"member": "GaF₃(01-12) at its fivefold site", "note": "F* + Si(CH₃)₄ → CH₃* + SiF(CH₃)₃.", "r²SCAN+rVV10": -0.08, "HSE06-D3(BJ)": -0.05, "rev-vdW-DF2": -0.18, "RPBE": 0.01, "ωB97M-V": -0.12}, {"member": "GaF₃(01-12) with one added GaF₃ unit", "note": "F* + Si(CH₃)₄ → CH₃* + SiF(CH₃)₃. The surface after is in the lowest form that was found with the ligand on that atom, and not the path's own. r²SCAN+rVV10 chose that product, and in RPBE the path's own is lower. Its own record lists a doubt.", "r²SCAN+rVV10": -1.14, "rev-vdW-DF2": -1.23, "RPBE": -1.21, "HSE06-D3(BJ)": -1.16, "ωB97M-V": -1.2}, {"member": "amorphous GaF₃", "note": "F* + Si(CH₃)₄ → CH₃* + SiF(CH₃)₃. The surface after is in the lowest form that was found with the ligand on that atom, and not the path's own. Its own record lists a doubt.", "r²SCAN+rVV10": -1.27, "rev-vdW-DF2": -1.33, "RPBE": -1.27, "HSE06-D3(BJ)": -1.27, "ωB97M-V": -1.32}], "agreement": {"margin": 0.03, "all methods but RPBE": {"on_each_member's_sign": {"agree": 3, "disagree": 0}, "on_each_pair's_order": {"agree": 3, "disagree": 0}}, "all methods": {"on_each_member's_sign": {"agree": 2, "disagree": 0, "too_close_to_tell": 1}, "on_each_pair's_order": {"agree": 3, "disagree": 0}}, "HSE06-D3(BJ) against r²SCAN+rVV10": {"on_each_member's_sign": {"agree": 3, "disagree": 0}, "on_each_pair's_order": {"agree": 3, "disagree": 0}, "mean_difference": 0.00333, "mean_absolute_difference_as_percent_of_the_mean_size": 2.0, "mean_absolute_difference_in_changes_between_members_as_percent_of_their_mean_size": 4.2}, "rev-vdW-DF2 against r²SCAN+rVV10": {"on_each_member's_sign": {"agree": 3, "disagree": 0}, "on_each_pair's_order": {"agree": 3, "disagree": 0}, "mean_difference": -0.0833, "mean_absolute_difference_as_percent_of_the_mean_size": 10.0, "mean_absolute_difference_in_changes_between_members_as_percent_of_their_mean_size": 3.4}, "ωB97M-V against r²SCAN+rVV10": {"on_each_member's_sign": {"agree": 3, "disagree": 0}, "on_each_pair's_order": {"agree": 3, "disagree": 0}, "mean_difference": -0.05, "mean_absolute_difference_as_percent_of_the_mean_size": 6.0, "mean_absolute_difference_in_changes_between_members_as_percent_of_their_mean_size": 1.7}, "RPBE against r²SCAN+rVV10": {"on_each_member's_sign": {"agree": 2, "disagree": 0, "too_close_to_tell": 1}, "on_each_pair's_order": {"agree": 3, "disagree": 0}, "mean_difference": 0.00667, "mean_absolute_difference_as_percent_of_the_mean_size": 6.4, "mean_absolute_difference_in_changes_between_members_as_percent_of_their_mean_size": 13.4}}}]}